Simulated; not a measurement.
{"subject": "A step of wet etching: the Ge–Ge bond of GeH₂(GeH₃)–GeH₃, attacked in water by HO₂⁻, as an oxidant, with 4 further water molecules", "context": "The cluster is a free molecule that stands for one site of germanium, with no lattice to hold it. The etchant is met in the SC-1 clean. Clusters and etchants are crossed systematically, so this needn't be a workable etch, and one step's rate isn't a film's etch rate.", "cluster_smiles": "[GeH3][GeH2:1][GeH3:2]", "etchant_smiles": "[O-:3][OH:4]", "numbered_atoms": "1 is the centre, 2 leaves it, and 3 or an atom like it attacks, and parts from 4. Protons on N, O, S and halogens are free to move, so the names are of the starting forms.", "total_charge": -1, "method": {"search": "A learned potential (OrbMol-v2), with a correction for the solvent that we fitted to DFT, searched at random for the complexes, intermediates and saddles, with protons passing directly or by way of the other molecules. It kept only paths on which the named etchant breaks the named bond, though a water may bind the centre too, and which leave the cluster's other bonds whole. So an attack by another of the molecules, on another bond or on a capping group may be faster. Most of that search ran on a quicker network that we taught to copy the potential, which then refined the lowest. All structures are closed shells, so no path by way of radicals, or of the solid's own electrons and holes, was searched.", "structures_and_vibrations": "B3LYP-D4 in PySCF, in a C-PCM continuum of water with SMD's radii (but at least 2 Å for metals), then converged the lowest candidates, followed each saddle downhill to both its ends by relaxations in short steps, and gave the vibrations, by differences of its forces. Its basis is def2-SVP on H to F, and def2-TZVP on heavier atoms without the main groups' f functions, with diffuse functions on N, chalcogens and halogens. Every structure, vibration and energy here is from DFT or beyond. ", "energies": "Final energies are single points by PySCF, in the def2-TZVPD basis with density fitting, in SMD's continuum of water at 25 °C, with SMD18's radii for Br and I and at least 2 Å for each metal. Elements past Kr have def2's scalar-relativistic core potentials, and there is no other relativity, no spin–orbit coupling and no counterpoise correction. The second continuum is C-PCM, with 1.2 times the van der Waals radii (1.32 Å for H, and at least 2.4 Å for metals) and no surface tensions. The values in a vacuum are on the same structures. There most ions with two or more negative charges don't bind their last electrons, which only the basis holds in. CCSD(T) is a composite estimate of its basis limit in a vacuum, with ωB97M-V's solvation energy added: Hartree–Fock in quadruple zeta, MP2's correlation extrapolated from triple and quadruple zeta (both by PySCF), and Psi4's DLPNO-CCSD(T) less its local MP2 in triple zeta, with its normal cut-offs, but for a tight one on pairs and looser ones on triples. The bases are jun-cc-pV(n+d)Z for H, B to F and Al to Cl, cc-pwCVnZ for the d block, and aug-cc-pwCVnZ less its highest diffuse shell for the heavier p block, with core potentials from Cu on. The d block's outer cores and the heavier p block's d shells are correlated, and other cores are frozen. On 14 small reactions of ours, the local approximation was 0.014 eV (0.6% of their mean size) from canonical CCSD(T) on average, and at most 0.04 eV (3%), and bound every complex a little too weakly.", "charges_and_bond_orders": "Charges, Wiberg's bond orders (both in intrinsic atomic orbitals) and frontier levels are ωB97M-V's in SMD. Atoms are numbered by their lines in that point's own structure, and angles are in degrees.", "free_energies": "A free energy adds to each method's energy the zero-point and thermal terms of a rigid rotor and harmonic oscillator, with Grimme's free-rotor entropy for soft modes, at 1 mol/L. Each state is the lowest arrangement that was found for it, with no symmetry number or entropy of conformers, so values are for one bond. Changes of conformer and of hydrogen bonds, the moves of protons away from an intermediate's centre or within the reactants' and products' complexes, and a metal's uptake of water are all taken to be fast.", "barriers_and_rates": "The barrier is the largest rise in free energy along the path, from the separate reactants, their complex, or any intermediate that is reached before that rise's top. B3LYP-D4, with estimated thermal terms, judges which minima off the path are so reached. But where such a minimum seemed deep enough to raise the barrier, and its way in lay within about 30 kJ/mol of that top, ωB97M-V at 25 °C settles it for all methods. Every method's barrier is along the path that is lowest by ωB97M-V, which needn't be its own lowest. Rates are Eyring's, with no tunnelling or recrossing. The continuum is that of pure water at 25 °C at every temperature, which is a rough stand-in for a hot or concentrated bath, and its own entropy is counted in the energy. Bringing molecules together costs a gas's entropy here, so a barrier from the separate reactants probably grows too fast with temperature, by roughly 15 kJ/mol in 100 K, and these rates give no reliable activation energy."}, "known_errors": "These calculations missed their check against measurements, in every method. On 31 measured rates of molecules in water, ωB97M-V's barriers are 13 kJ/mol (17%) off on average, which is over a hundredfold in rate. It orders 49 of 53 clearly different pairs of molecules' rates rightly, but its differences are about as far off as the measured ones are large. Against 19 etch rates of Si, Ge and their compounds, each taken as one site's barrier, it's 27 kJ/mol (30%) off, and orders only 16 of 21 clear pairs rightly, so it doesn't predict selectivities. Its 22 activation energies are 30 kJ/mol (51%) too low on average. No molecule tested an oxidation, fluoride's attack on Si, or any bond of Si or Ge but Si–O, and nothing tested HfO₂, ZrO₂, a low-k film or any III–V compound but AlN. For bonds of Ge, ωB97M-V rightly makes SiGe slower than Si in TMAH, but with a barrier 40 kJ/mol (46%) too high. That of Ge in H₂O₂ is 57 (83%) too high, which wrongly makes it slower than Si there, though it really etches far faster. In our oxidations by peroxides, ωB97M-V is on average 14 kJ/mol (about 12% of the barrier) above CCSD(T) at 100 highest saddles whose O–O is over 1.7 Å, by up to 49, but on average level with it at 292 shorter ones. So a barrier with a long O–O is probably too high, and its choice between two mechanisms with unlike O–O lengths is unreliable. The products' complex is the lowest oxidised form that was found, which may lie further steps beyond the last saddle. In our own tests, three new searches in place of the one, with an earlier and less thorough way of following them up, moved 102 barriers by 4 kJ/mol (6%) on average, 13 of them by over 10, and by at most 26. Converging and vibrating the structures again in a triple-zeta basis on every atom moved 21 smaller cases' barriers by 1.2 kJ/mol (1.4%) on average, and by at most 4. The forces leave out the grid's response. Adding it, on a finer grid, moved 34 structures' free energies by 0.3 kJ/mol on average (0.4% of a typical barrier), and by at most 3.", "separate_reactants": {"about": "The zero of every level is the cluster alone at 1 mol/L, and the etchant together with its waters at 1 mol/L, each in the continuum. The etchant's waters are arranged as in a further search, for forms with fewer hydrogen bonds, whose softer vibrations lower the free energy. ", "cluster": {"centre": "Ge2", "centre's_charge": 0.15, "centre's_neighbours": [{"atoms": "Ge2–Ge3", "group": "GeH₃, which leaves", "length_ang": 2.437, "bond_order": 0.99, "charge": 0.28}, {"atoms": "Ge2–Ge1", "group": "GeH₃", "length_ang": 2.437, "bond_order": 0.99, "charge": 0.28, "angle_from_the_leaving_atom": 111}, {"atoms": "Ge2–H7", "group": "H", "length_ang": 1.546, "bond_order": 0.97, "charge": -0.08, "angle_from_the_leaving_atom": 110}, {"atoms": "Ge2–H8", "group": "H", "length_ang": 1.546, "bond_order": 0.97, "charge": -0.08, "angle_from_the_leaving_atom": 110}], "highest_filled_eV": -9.348, "lowest_empty_eV": 1.337}, "etchant_with_its_waters": {"molecules": "HO₂⁻ + 4 H₂O", "highest_filled_eV": -9.033, "imaginary_modes_counted_as_real_per_cm": ["29i"]}}, "mechanism": "oxidation in one step", "lowest_path_found": [{"point": "the reactants' complex", "molecules": "Ge₃H₈ + HO₂⁻ + 4 H₂O", "free_energy_at_25_C_kJ_per_mol": {"ωB97M-V": 34.6, "PBE0-D3(BJ)": 33.1, "r²SCAN-D4": 33.1, "LC-ωPBE-D3(BJ)": 35.9, "ωB97M-V in C-PCM": 39.8}, "energy_without_thermal_terms_by_ωB97M-V_kJ_per_mol": -29.9, "centre": "Ge2", "centre's_charge": 0.14, "centre's_neighbours": [{"atoms": "Ge2–Ge3", "group": "GeH₃, which leaves", "length_ang": 2.436, "bond_order": 0.99, "charge": 0.27}, {"atoms": "Ge2–Ge1", "group": "GeH₃", "length_ang": 2.437, "bond_order": 0.99, "charge": 0.28, "angle_from_the_leaving_atom": 115}, {"atoms": "Ge2–H13", "group": "H", "length_ang": 1.548, "bond_order": 0.97, "charge": -0.07, "angle_from_the_leaving_atom": 108}, {"atoms": "Ge2–H14", "group": "H", "length_ang": 1.548, "bond_order": 0.96, "charge": -0.08, "angle_from_the_leaving_atom": 110}], "imaginary_modes_counted_as_real_per_cm": ["16i"]}, {"point": "saddle 1", "what": "Between the two ends of its descents, Ge2–O4 forms, Ge3–O4 forms, Ge2–Ge3 breaks, O4–O5 breaks and H26 moves from O9 to O5.", "unstable_mode_per_cm": "499i", "that_mode_mostly_changes": ["O4–O5", "Ge3–O4", "Ge2–O4"], "free_energy_at_25_C_kJ_per_mol": {"ωB97M-V": 142.3, "PBE0-D3(BJ)": 126.8, "r²SCAN-D4": 97.0, "LC-ωPBE-D3(BJ)": 172.4, "ωB97M-V in C-PCM": 129.0}, "energy_without_thermal_terms_by_ωB97M-V_kJ_per_mol": 72.9, "centre": "Ge2", "centre's_charge": 0.27, "centre's_neighbours": [{"atoms": "Ge2–Ge3", "group": "GeH₃(O), which leaves", "length_ang": 2.58, "bond_order": 0.7, "charge": 0.38}, {"atoms": "Ge2–Ge1", "group": "GeH₃", "length_ang": 2.478, "bond_order": 0.9, "charge": 0.19, "angle_from_the_leaving_atom": 99}, {"atoms": "Ge2–O4", "group": "O(Ge)(O)", "length_ang": 2.229, "bond_order": 0.31, "charge": -0.58, "hydrogen_bonds_accepted": 1, "angle_from_the_leaving_atom": 54}, {"atoms": "Ge2–H13", "group": "H", "length_ang": 1.549, "bond_order": 0.95, "charge": -0.1, "angle_from_the_leaving_atom": 116}, {"atoms": "Ge2–H14", "group": "H", "length_ang": 1.548, "bond_order": 0.95, "charge": -0.1, "angle_from_the_leaving_atom": 123}], "other_changing_bonds": [{"atoms": "Ge3–O4", "length_ang": 2.191, "bond_order": 0.33}, {"atoms": "O4–O5", "length_ang": 1.702, "bond_order": 0.72}]}, {"point": "the products' complex", "molecules": "Ge₂H₆O + GeH₃O⁻ + 4 H₂O", "free_energy_at_25_C_kJ_per_mol": {"ωB97M-V": -302.0, "PBE0-D3(BJ)": -295.6, "r²SCAN-D4": -304.4, "LC-ωPBE-D3(BJ)": -302.2, "ωB97M-V in C-PCM": -305.9}, "energy_without_thermal_terms_by_ωB97M-V_kJ_per_mol": -375.2, "centre": "Ge2", "centre's_charge": 0.68, "centre's_neighbours": [{"atoms": "Ge2–Ge3", "group": "GeH₃(O), which leaves", "length_ang": 4.242, "bond_order": 0, "charge": 0.78}, {"atoms": "Ge2–Ge1", "group": "GeH₃", "length_ang": 2.438, "bond_order": 0.97, "charge": 0.24}, {"atoms": "Ge2–O5", "group": "OH", "length_ang": 1.822, "bond_order": 0.75, "charge": -0.84, "hydrogen_bonds_accepted": 2}, {"atoms": "Ge2–H13", "group": "H", "length_ang": 1.542, "bond_order": 0.95, "charge": -0.1}, {"atoms": "Ge2–H14", "group": "H", "length_ang": 1.545, "bond_order": 0.93, "charge": -0.11}]}], "barrier": {"at_25_C_kJ_per_mol": {"ωB97M-V": 142.3, "PBE0-D3(BJ)": 126.8, "r²SCAN-D4": 97.0, "LC-ωPBE-D3(BJ)": 172.4, "ωB97M-V in C-PCM": 129.0}, "range_over_the_methods_kJ_per_mol": 75.4, "that_range_as_percent_of_ωB97M-V's_barrier": 53, "by_ωB97M-V_it_runs": "from the separate reactants to saddle 1", "its_parts_by_ωB97M-V_kJ_per_mol": {"energy_in_a_vacuum": 0.4, "the_continuum": 72.5, "zero_point_energy": 9.3, "thermal_enthalpy": -4.5, "minus_T_times_entropy": 64.6}, "the_same_rise_by_the_structures'_B3LYP-D4_kJ_per_mol": 133.0}, "rates": [{"celsius": 25, "barrier_by_ωB97M-V_kJ_per_mol": 142.3, "log10_of_the_rate_per_second_with_1_mol_per_L_of_etchant": {"ωB97M-V": -12.1, "PBE0-D3(BJ)": -9.4, "r²SCAN-D4": -4.2, "LC-ωPBE-D3(BJ)": -17.4, "ωB97M-V in C-PCM": -9.8}, "log10_of_the_dilute_rate_constant_from_the_separate_reactants_by_ωB97M-V_L_per_mol_s": -12.1}, {"celsius": 80, "barrier_by_ωB97M-V_kJ_per_mol": 153.7, "log10_of_the_rate_per_second_with_1_mol_per_L_of_etchant": {"ωB97M-V": -9.9, "PBE0-D3(BJ)": -7.6, "r²SCAN-D4": -3.2, "LC-ωPBE-D3(BJ)": -14.3, "ωB97M-V in C-PCM": -7.9}}], "net_reaction": {"about": "That bond's reaction with the neutral reagent, between separate molecules in the continuum with no explicit water, each at 1 mol/L but for water, which is pure. The path's own products may differ from these, as by taking up water. Against eight measured equilibria, ωB97M-V's net reactions are 28 kJ/mol (109%) too favourable for the four in which HF replaces a borate's OH, and 6 (47%) off on average for the rest.", "smiles": "OO + [GeH3][GeH2][GeH3] >> O + [GeH3][O][GeH2][GeH3]", "free_energy_at_25_C_kJ_per_mol": {"ωB97M-V": -341.5, "PBE0-D3(BJ)": -325.2, "r²SCAN-D4": -334.5, "LC-ωPBE-D3(BJ)": -339.6, "CCSD(T)": -347.4, "ωB97M-V in C-PCM": -335.0}, "energy_without_thermal_terms_by_ωB97M-V_kJ_per_mol": -354.6}, "other_saddles_or_held_points": {"about": "These are the structures' own B3LYP-D4 energies, with no thermal terms, above the reactants' complex. None is on the paths above.", "list": [{"between": ["the reactants' complex", "an adduct"], "is_a_saddle": true, "energy_kJ_per_mol": 73.1, "changing_bonds_ang": ["Ge–O 2.34"]}, {"between": ["the reactants' complex", "an intermediate with the bond broken and nothing in its place"], "is_a_saddle": true, "energy_kJ_per_mol": 74.4, "changing_bonds_ang": ["Ge–Ge 3.50"]}, {"between": ["the reactants' complex", "an intermediate with the bond broken and a new group on the centre"], "is_a_saddle": true, "energy_kJ_per_mol": 136.1, "changing_bonds_ang": ["Ge–Ge 3.09", "Ge–O 1.92"]}]}, "starts_in_the_search": 7728, "series": ["Ge–GeH₃, with H or GeH₃ on the centre, in which what changes is the number of GeH₃ groups on the centre", "Ge(GeH₃)–GeH₃, with H or OH on the centre, in which what changes is the number of OH groups on the centre", "Ge(GeH₃)–GeH₃, with H or F on the centre, in which what changes is the number of F groups on the centre", "MH₂ with two M′H₃ groups, one of which leaves, in which what changes is the elements M and M′", "GeH₂(GeH₃)–GeH₃ with each etchant"], "structures_ang": {"the separate cluster": ["Ge 0.078 -1.775 1.013", "Ge -0.942 0.286 0.205", "Ge 0.616 1.564 -1.163", "H 1.325 -1.458 1.865", "H -0.905 -2.591 1.881", "H 0.518 -2.656 -0.175", "H -2.202 -0.053 -0.624", "H -1.400 1.145 1.406", "H -0.028 2.865 -1.689", "H 1.074 0.728 -2.376", "H 1.867 1.945 -0.344"], "the reactants' complex": ["Ge 0.147 2.868 0.814", "Ge 1.919 1.371 1.565", "Ge 2.338 -0.522 0.091", "O -1.388 -0.298 -0.054", "O -2.705 0.338 -0.060", "O -1.798 -2.792 -0.763", "O -1.072 -0.917 2.496", "O -0.197 -2.323 -3.027", "O -0.380 0.393 -2.364", "H 0.082 2.935 -0.724", "H -1.232 2.419 1.342", "H 0.400 4.297 1.344", "H 3.228 2.187 1.691", "H 1.579 0.858 2.985", "H 2.540 -0.034 -1.358", "H 3.628 -1.252 0.529", "H 1.182 -1.538 0.111", "H -2.517 1.210 0.330", "H -1.668 -1.836 -0.457", "H -1.408 -3.334 -0.061", "H -0.354 -0.367 2.841", "H -1.154 -0.656 1.528", "H -0.731 -2.626 -2.259", "H -0.176 -1.347 -2.897", "H 0.480 0.804 -2.194", "H -0.743 0.163 -1.446"], "saddle 1": ["Ge 0.564 -1.971 3.854", "Ge 0.377 -1.758 1.393", "Ge -1.550 -0.046 1.302", "O -0.455 -0.799 -0.440", "O -0.559 -0.829 -2.138", "O -0.094 3.262 -1.738", "O 1.429 1.239 -0.555", "O 2.246 -0.193 -2.717", "O -2.003 1.393 -2.286", "H -0.767 -2.423 4.505", "H 1.642 -2.997 4.298", "H 0.939 -0.625 4.523", "H 0.029 -3.190 0.915", "H 1.827 -1.436 0.956", "H -1.758 0.087 2.860", "H -1.380 1.423 0.852", "H -2.904 -0.601 0.801", "H 0.381 -0.667 -2.365", "H 0.273 3.564 -2.582", "H -0.820 2.631 -1.985", "H 0.729 0.548 -0.435", "H 0.952 2.003 -0.952", "H 2.820 -0.909 -2.407", "H 2.103 0.382 -1.921", "H -2.565 1.362 -1.496", "H -1.458 0.550 -2.244"], "the products' complex": ["Ge 0.235 -1.673 2.504", "Ge 0.581 0.712 2.142", "Ge -2.663 -0.306 -0.393", "O -1.020 -0.208 -1.055", "O 0.724 1.016 0.352", "O -0.565 1.643 -2.915", "O 1.112 3.207 -1.142", "O 0.377 -2.371 -1.328", "O 2.592 -0.711 -0.799", "H 0.105 -1.963 4.014", "H -1.049 -2.152 1.800", "H 1.430 -2.474 1.952", "H 1.918 1.226 2.713", "H -0.582 1.579 2.676", "H -2.712 0.340 1.014", "H -3.102 -1.787 -0.284", "H -3.649 0.445 -1.325", "H 0.021 2.253 -2.424", "H -0.771 0.928 -2.241", "H 1.918 -1.391 -1.026", "H 2.039 3.191 -1.425", "H 1.022 2.436 -0.520", "H -0.220 -1.552 -1.210", "H 0.232 -2.900 -0.530", "H 2.044 -0.018 -0.364", "H -0.017 0.531 -0.185"]}, "run_times": ["search by a learned potential (OrbMol-v2) plus a model of solvation (26 atoms): 710 s on 32 vCPUs (AMD EPYC).", "convergence of saddles, with the descents to their ends, by B3LYP-D4 in C-PCM water, in PySCF, 10 runs (26 atoms): 132 to 3,575 s each on 8 vCPUs (AMD EPYC, Intel Xeon).", "relaxation of the lowest candidates by B3LYP-D4 in C-PCM water, in PySCF, 2 runs (26 atoms): 351 to 537 s each on 8 vCPUs (AMD EPYC).", "vibrations by B3LYP-D4 in C-PCM water, in PySCF, 4 runs (12 to 26 atoms): 108 to 1,498 s each on 16 vCPUs (AMD EPYC, Intel Xeon).", "def2-TZVPD single points in PySCF, in four functionals in SMD water, and in ωB97M-V also in C-PCM and a vacuum, 10 runs (3 to 26 atoms): 18 to 1,496 s each on 4 vCPUs (AMD EPYC, Intel Xeon).", "search by a learned potential (OrbMol-v2) plus a model of solvation, 3 runs (11 to 15 atoms): 83 to 593 s each on 16 vCPUs (AMD EPYC).", "relaxation of the lowest candidates by B3LYP-D4 in C-PCM water, in PySCF, 5 runs (3 to 15 atoms): 17 to 158 s each on 4 vCPUs (AMD EPYC, Intel Xeon).", "vibrations by B3LYP-D4 in C-PCM water, in PySCF, 4 runs (3 to 15 atoms): 7 to 266 s each on 4 vCPUs (AMD EPYC).", "search by a learned potential (OrbMol-v2) plus a model of solvation, 2 runs (3 to 4 atoms): 10 to 60 s each on 4 vCPUs (AMD EPYC)."]}